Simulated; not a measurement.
{"formula": "HfO2", "space_group": "Pca2_1", "property": "point defect", "of": {"defect": "interstitial Al"}, "method": {"name": "HSE06 supercell at one k-point, with the atoms relaxed from where r²SCAN left them after a search in PBEsol, and corrected for its size, with r²SCAN's changes of energy in a larger supercell of 192 atoms", "program": "VASP 6.6.1, with our DFT code for the band gap and the permittivities, and pydefect 0.10.1 for the correction", "known_error": "This sort of defect wasn't checked systematically, but donors' levels deeper than 0.1 eV were 0.3 eV from measured ones on average, and anion vacancies' 0.5 eV; those tests had no larger supercell and no relaxation in the hybrid. This method failed a later check on impurities of many sorts, though it would have passed without the cases in Ge. It missed 11 of 52 measured levels, and we allowed at most a fifth. With each missed one put at a band edge, it was off by 17% of the gap on average, and a guess of mid-gap by 24%. That leaves out 54 more, which it hadn't settled or hadn't been run for. Of the 33 in hosts other than Ge it missed 2, and was off by 9%, against that guess's 24%."}, "notes": ["Charges from +3 to −1 were calculated, in a supercell of 96 atoms whose images lie 10.5 Å apart. There, at one mean-value k-point, away from Γ, VASP relaxed 29 defect structures with PBEsol, and then, with r²SCAN, the best at each charge that the defect held. A relaxation stops, often at its first step in the second functional, once it is predicted to gain under 4 meV more in the first or 8 meV in the second, and that gain is counted. One that runs out of steps may have up to 50 meV left. The size correction (after Kumagai and Oba) uses a static permittivity of 19 to 24 by axis.", "Each charge's spin was chosen at a k-point that splits degenerate levels, and in PBEsol unless another came close there, so a higher one may be the true one. Only its likeliest places were calculated, so a lower one may have been missed. Only the nearest neighbours are listed, so longer bonds may be left out.", "The remaining notes are on the crystal's structure and ground state.", "The gap in r²SCAN is typically 20 to 30% too narrow, by our tests."], "caution": "Some of these results are doubtful; see the notes after them.", "structure": {"cell": {"a": 5.247, "b": 5.031, "c": 5.06}, "sites": [["Hf", "4a", 0.0325, 0.233, 0], ["O", "4a", 0.133, 0.43, 0.3602], ["O", "4a", 0.2321, 0.9611, 0.7499]], "relaxed_in": "r²SCAN", "starting_structure": "a calculated one from the Materials Project"}, "values": {"host_band_gap_eV": 6.08, "stable_charges": [3, 1, -1], "further_charges_may_be_stable": true, "transition_levels": [{"charges": "+3/+1", "above_valence_band_eV": 4.67, "below_conduction_band_eV": 1.42}, {"charges": "+1/-1", "above_valence_band_eV": 5.03, "below_conduction_band_eV": 1.06}]}, "ground_state": {"method": "r²SCAN", "program": "our DFT code", "energy_above_hull_meV_per_atom": 20, "magnetic_order": "none"}, "notes_on_the_results": {"notes": ["VASP then relaxed the perfect cell and six of the defect's structures in HSE06, on the same lattice. The perfect cell's atoms moved by up to 0.01 Å, which gained 0.02 eV, and the defect's structures were given the same moves beforehand. The valence-band top is the perfect cell's highest level, moved by r²SCAN's step from its k-point to the true top, and the gap of 6.1 eV is HSE06's by our DFT code. These values leave out spin–orbit coupling, which narrows the ground state's gap by 0.05 eV.", "With r²SCAN, VASP also relaxed the states that are stable or nearly so in a larger supercell, of 192 atoms whose images lie 14.3 Å apart, and corrected them likewise. That changed their energies by +0.35 eV at +3, +0.13 eV at +2, +0.06 eV at +1, +0.02 eV at 0 and −0.03 eV at −1. HSE06 wasn't run in that cell, and its energies at those charges are given the same changes. A still larger cell might move a level by up to as much again, either way.", "As the Fermi level rises through the gap, the defect's charge goes from +3 to +1, then −1. (+3/+1) lies 4.67 eV above the valence-band top and 1.42 eV below the conduction-band bottom. It takes more than one electron at once (negative U), and there the charge +2 lies 0.13 eV higher. (+1/−1) lies 5.03 eV above the valence-band top and 1.06 eV below the conduction-band bottom. It takes more than one electron at once, but there the charge 0 lies 0.03 eV higher, so near that a negative U isn't shown.", "Counting from the valence-band top, the study from r²SCAN's energies, in the same gap, has (+3/+1) at 4.57 eV; (+1/−1) at 4.95 eV.", "At a charge of +3, it has 6 O at 1.82 to 1.93 Å, and one O atom has moved 0.8 Å towards it. At a charge of +1, it has 5 O at 1.80 to 1.99 Å. At a charge of −1, it has 5 O at 1.84 to 1.98 Å.", "The defect's own relaxation in HSE06 gained 0.03 eV at +3, 0.03 eV at +2, 0.02 eV at +1, 0.02 eV at 0 and 0.02 eV at −1.", "The following capture's numbers are only for information, and aren't settled, since one of its two states isn't counted as stable. At a charge of +1 the defect can capture a hole from the valence-band top, which frees 4.54 eV. The atoms then move, by 12.9 amu^½ Å in mass-weighted distance, and give 1.66 eV to phonons, so the emission peaks at 2.88 eV. Of that relaxation, 0.40 eV is the correction for the cell's size, mostly for the ions' polarisation beyond it. The motion and its forces are only those within the cell. By the forces that set off that motion, the phonons' mean energy is 56 meV, and so the Huang–Rhys factor is 30. That makes the band 0.72 eV wide at half its height in the cold, and 0.80 eV at 300 K. The two states' parabolas cross 1.2 eV up, which is the classical barrier to capture without light. Any error in HSE06's gap passes into these energies. This capture is at the level (+2/+1), 4.54 eV above the valence-band top and 1.55 eV below the conduction-band bottom. That isn't among the levels above, since the state at a charge of +2 misses being stable by 0.13 eV where it comes nearest. In that state, with one unpaired electron and 70% of the atoms' spin on two Hf, it has 6 O at 1.83 to 1.95 Å, and one O atom has moved 0.8 Å towards it.", "HSE06 often makes so wide a gap too narrow, by a few tenths of an eV or, in the widest, by over 2 eV, so levels may lie further from one edge or both than is given, and one just inside the true gap may be missed.", "The functionals r²SCAN and HSE06 agree that this defect can turn positive (a donor level) or negative (an acceptor level), and that it is stable at a charge of +3, +1 and −1. A level counts here however deep it is, and needn't dope the crystal. Further charges may be stable in each. Of the levels that can be compared, (+3/+1) differs most: r²SCAN and HSE06 put it 75% and 77% of the way up their gaps, and differ by 2% of the gap. These results aren't independent: the hybrid starts from r²SCAN's structures and spins and tries no other charge, and r²SCAN takes HSE06's band edges. The defect wasn't calculated in DD-RSH-CAM.", "Across a series of dopants between the atoms in this crystal, r²SCAN and HSE06 mostly agree on the trend of the levels that both give as values. Among 16 dopants, 75 pairs of those levels have the same charges and lie at least 5% of the gap apart in some functional, and both put 74 of these pairs in the same order. That leaves out any level that one of them doesn't settle, on which they may agree less. On whether a dopant can turn positive, negative, both or neither anywhere in the gap, they agree for 17 of the 17 whose stable charges both give. DD-RSH-CAM has too few of those levels to be compared.", "The remaining notes are on the crystal's structure and ground state.", "The crystal lies 20 meV per atom above another structure of this formula, a measured one (COD 1528988) in space group P2_1/c."]}, "run_times": {"this_property": ["Our DFT code, r²SCAN single point (12 atoms, 96 k-points): 13 s on 4 vCPUs (AMD EPYC).", "Our DFT code, HSE06 single point with band energies (12 atoms, 36 k-points, bands at 10 k-points): 60 s on 16 vCPUs (AMD EPYC).", "Our DFT code, r²SCAN single point with band energies (12 atoms, 128 k-points, bands at 4 k-points): 17 s on 4 vCPUs (AMD EPYC).", "Our DFT code, r²SCAN DFPT Γ-point phonons, permittivity and Born charges with their ground state (12 atoms, 96 k-points, further k-points of its own for the field's response): 32 s on 16 vCPUs (AMD EPYC).", "pydefect, finite-size charge corrections, 48 runs: 1 to 5 s each on 4 vCPUs, summing to 2.0 min.", "Its runs, timed or not, include those on the perfect crystal, and the semilocal search for the defect's structures."]}}